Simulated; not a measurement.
{"series": "OH on the dangling bonds in a stack of Al₂O₃ on In-terminated InP(001)", "what_changes": "the site", "about": "These values are gathered from the members' own records, and the series may have further members that aren't given here. A pair of members is compared in the methods that have both. The methods disagree on it if two put it in opposite orders, each by more than any stated margin, and it's otherwise too close to tell if one is within that margin. Signs are counted likewise. A percentage is null where the mean size is within the margin. Agreement between methods doesn't show that they're right.", "quantities": [{"quantity": "the binding energy against the free atoms or radicals, in eV, with the Fermi level at mid-gap in InP", "methods_and_checks": ["Plane-wave PAW DFT, with waves that fade out about a cutoff of 510 eV and end at 561, the one k-point (¼, ¼, ¼) and 0.01 eV of Gaussian smearing. The meta-GGA r²SCAN and the screened hybrid HSE06 each relaxed all the atoms, at a fixed lattice. The learned potential PET-MAD proposed the forms. Each defect is in its lowest held charge, and a group such as OH is whole unless a note says otherwise. A layer's band edges are calculated apart, in the same functional on a k-mesh, and lined up by the potential at its inner atoms. They are the bulk material's, and lack a thin layer's confinement, though a monolayer's are those of the lone sheet. A crystal's have r²SCAN's shift from spin–orbit coupling, which nothing else has, and a glass's lie in the tails of its bands. Against 10 measured activation energies of H₂'s reaction with dangling bonds and of the H's loss, with zero-point terms, HSE06 was 0.35 eV off on average (16% of their size). That missed our marks, but beat predicting no change between like cases. The others' mean misses were: HISS 0.36 eV (17%), r²SCAN 0.39 eV (18%). At the Si and Ge of a channel, its barriers counted from H₂ in the gas were on average 0.33 eV too low (21%), and its energies to free an H atom 0.48 eV too high (18%). Some of the measured barriers count from H₂ dissolved in the oxide, which could move that first error by 0.1 eV (6%) either way. Those are all in Si, SiGe, SiC or SiO₂, and no other material's, passivant's or step's energy was checked. r²SCAN's anharmonic X–H stretches were on average 2.6% from 12 measured ones, some of them on free surfaces. That failed our check, as it did no better between like cases than predicting no change. Against 10 measured levels of dangling bonds at Si and SiC under SiO₂, HSE06 was 0.58 eV off on average (28% of the gap). That failed our check, as it did no better between like cases than predicting no change. On Si its +1/0 levels were on average 0.31 eV too low (28%), and its 0/−1 levels 0.13 eV too high (12%). On SiC those of a C adatom over a second-layer C, which may not be the measured centre, were 2.01 eV too high (62%). Against 46 measured levels of main-group defects in bulk crystals, placed in the middle of such stacks' channels, HSE06 gave a value for 43, and was 0.13 eV off on average (7% of the gap). That missed our marks, but beat predicting no change between like cases. Against 24 measured levels of transition metals placed likewise, HSE06 was 0.18 eV off on average (13% of the gap). That passed our check. Against 9 measured levels in insulators, which are less surely assigned, HSE06 gave a value for 7, and was 0.54 eV off on average (8% of the insulator's calculated gap), mostly too low. That missed our marks, but beat predicting no change between like cases. Against 36 measured valence offsets at insulators, HSE06 was 0.73 eV off on average (36% of their size), mostly too low. That missed our marks, but beat predicting no change between like cases. HSE06's isotropic hyperfine couplings were a median of 22% from 9 measured ones. That missed our marks, but beat predicting no change between like cases. For Al₂O₃ on In-terminated InP(001), the HSE06 barrier for electrons from the valence edge of InP into amorphous Al₂O₃, as a mean over its interfaces, is 0.16 eV (4%) over the median of 2 laboratories' measurements, which span 0.6 eV. On Al₂O₃ on In-terminated InP(001): The disorder of so small a cell leaves a built-in field of about 0.5 V/nm in the film, in HSE06, which shifts its levels with depth."], "members": [{"member": "a dangling bond on In, backed by two P and one O, at H114, 0.4 Å into the InP from interface 1, the upper cation-terminated (001) face of InP under Al₂O₃", "note": "At mid-gap HSE06 has the charge +1 when bare, and 0 with the passivant. The stack was built round an H atom at this site, so a larger passivant may have less room than one that was there as the insulator grew. In HSE06 the passivant isn't only a cap, as it also bonds to other atoms: in charge 0, In99. Such a charge's energies aren't those of one bond. Bare: In HSE06's charge +1 the stack has rebonded well beyond the defect, and an atom over 5 Å away has moved by over 1 Å. Its energy and levels include that rearrangement."}, {"member": "a dangling bond on In, backed by two P and one O, at H122, 0.3 Å into the InP from interface 2, the lower cation-terminated (001) face of InP under Al₂O₃", "note": "At mid-gap HSE06 has the charge +1 when bare, and 0 with the passivant. The stack was built round an H atom at this site, so a larger passivant may have less room than one that was there as the insulator grew. In HSE06 the passivant isn't only a cap, as it also bonds to other atoms: in charge 0, In5. Such a charge's energies aren't those of one bond. Bare: In HSE06's charge +1 every held start rebonded, so that the defect left the site at which it was made, or spread into the glass. A level to a charge that stayed includes that rearrangement, which needn't be undone when the carrier returns.", "HSE06": 3.18, "HISS": 3.23, "r²SCAN": 3.61}]}, {"quantity": "the energy that passivation takes up, in eV, with atoms exchanged with their elements and the Fermi level at mid-gap in InP", "methods_and_checks": ["Plane-wave PAW DFT, with waves that fade out about a cutoff of 510 eV and end at 561, the one k-point (¼, ¼, ¼) and 0.01 eV of Gaussian smearing. The meta-GGA r²SCAN and the screened hybrid HSE06 each relaxed all the atoms, at a fixed lattice. The learned potential PET-MAD proposed the forms. Each defect is in its lowest held charge, and a group such as OH is whole unless a note says otherwise. A layer's band edges are calculated apart, in the same functional on a k-mesh, and lined up by the potential at its inner atoms. They are the bulk material's, and lack a thin layer's confinement, though a monolayer's are those of the lone sheet. A crystal's have r²SCAN's shift from spin–orbit coupling, which nothing else has, and a glass's lie in the tails of its bands. Against 10 measured activation energies of H₂'s reaction with dangling bonds and of the H's loss, with zero-point terms, HSE06 was 0.35 eV off on average (16% of their size). That missed our marks, but beat predicting no change between like cases. The others' mean misses were: HISS 0.36 eV (17%), r²SCAN 0.39 eV (18%). At the Si and Ge of a channel, its barriers counted from H₂ in the gas were on average 0.33 eV too low (21%), and its energies to free an H atom 0.48 eV too high (18%). Some of the measured barriers count from H₂ dissolved in the oxide, which could move that first error by 0.1 eV (6%) either way. Those are all in Si, SiGe, SiC or SiO₂, and no other material's, passivant's or step's energy was checked. r²SCAN's anharmonic X–H stretches were on average 2.6% from 12 measured ones, some of them on free surfaces. That failed our check, as it did no better between like cases than predicting no change. Against 10 measured levels of dangling bonds at Si and SiC under SiO₂, HSE06 was 0.58 eV off on average (28% of the gap). That failed our check, as it did no better between like cases than predicting no change. On Si its +1/0 levels were on average 0.31 eV too low (28%), and its 0/−1 levels 0.13 eV too high (12%). On SiC those of a C adatom over a second-layer C, which may not be the measured centre, were 2.01 eV too high (62%). Against 46 measured levels of main-group defects in bulk crystals, placed in the middle of such stacks' channels, HSE06 gave a value for 43, and was 0.13 eV off on average (7% of the gap). That missed our marks, but beat predicting no change between like cases. Against 24 measured levels of transition metals placed likewise, HSE06 was 0.18 eV off on average (13% of the gap). That passed our check. Against 9 measured levels in insulators, which are less surely assigned, HSE06 gave a value for 7, and was 0.54 eV off on average (8% of the insulator's calculated gap), mostly too low. That missed our marks, but beat predicting no change between like cases. Against 36 measured valence offsets at insulators, HSE06 was 0.73 eV off on average (36% of their size), mostly too low. That missed our marks, but beat predicting no change between like cases. HSE06's isotropic hyperfine couplings were a median of 22% from 9 measured ones. That missed our marks, but beat predicting no change between like cases. For Al₂O₃ on In-terminated InP(001), the HSE06 barrier for electrons from the valence edge of InP into amorphous Al₂O₃, as a mean over its interfaces, is 0.16 eV (4%) over the median of 2 laboratories' measurements, which span 0.6 eV. On Al₂O₃ on In-terminated InP(001): The disorder of so small a cell leaves a built-in field of about 0.5 V/nm in the film, in HSE06, which shifts its levels with depth."], "members": [{"member": "a dangling bond on In, backed by two P and one O, at H114, 0.4 Å into the InP from interface 1, the upper cation-terminated (001) face of InP under Al₂O₃", "note": "At mid-gap HSE06 has the charge +1 when bare, and 0 with the passivant. The stack was built round an H atom at this site, so a larger passivant may have less room than one that was there as the insulator grew. In HSE06 the passivant isn't only a cap, as it also bonds to other atoms: in charge 0, In99. Such a charge's energies aren't those of one bond. Bare: In HSE06's charge +1 the stack has rebonded well beyond the defect, and an atom over 5 Å away has moved by over 1 Å. Its energy and levels include that rearrangement."}, {"member": "a dangling bond on In, backed by two P and one O, at H122, 0.3 Å into the InP from interface 2, the lower cation-terminated (001) face of InP under Al₂O₃", "note": "At mid-gap HSE06 has the charge +1 when bare, and 0 with the passivant. The stack was built round an H atom at this site, so a larger passivant may have less room than one that was there as the insulator grew. In HSE06 the passivant isn't only a cap, as it also bonds to other atoms: in charge 0, In5. Such a charge's energies aren't those of one bond. Bare: In HSE06's charge +1 every held start rebonded, so that the defect left the site at which it was made, or spread into the glass. A level to a charge that stayed includes that rearrangement, which needn't be undone when the carrier returns.", "HSE06": -2.79, "HISS": -3.0, "r²SCAN": -3.16}]}]}